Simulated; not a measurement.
{"material": "amorphous Si₈₈Al₁₂ oxide", "family": "silicate glasses and oxynitrides", "design": {"base": "Si", "second": "Al", "second_percent": 12, "third": null, "third_percent": 0, "fourth": null, "fourth_percent": 0, "nitrogen": 0}, "nominal_atomic_percent": {"Al": 4.08, "O": 65.99, "Si": 29.93}, "method": "One cell of this glass, which learned potentials quenched from the melt and DFT then relaxed. One cell's values scatter about the glass's. Springs kept the hot anions from pairing. So fast a quench leaves more disorder than a real glass has, and the composition may really crystallise or unmix. VASP then calculated the cells in r²SCAN+rVV10 at one k-point, without spin. A cell counts as relaxed if no force is over 0.15 eV/Å. A learned potential proposes how the ions follow a strain or a field, and directions in which it slides are pinned. That can leave one cell's modulus a fifth too high. The moduli are Voigt's averages, an upper bound. Neighbours are counted within 1.32 times the cation's usual distance to its three nearest anions, and their means are over the cations. The mean bond length averages each kind of bond's median. The formation energy is from the elements' crystals and molecules, whose runs had their own cutoff and k-meshes, with no correction. The electrons' responses are plain r²SCAN's. The spectrum is of independent electrons on a finer mesh, with the empty bands raised by HSE06's shift. Tauc's line is fitted where α is 30,000 to 200,000 per cm, and no gap is given where it ends well below the cells' lowest transitions. The index is at 633 nm, from ε∞ in a finite field, with that spectrum's dispersion.", "check_against_measurements": {"summary": "Against measurements on dense films and bulk glasses of oxides and oxynitrides, this method's mean error, and its root-mean-square error in a change, were: density 1% low and 5% (45 cases); Young's modulus 18% low and 21% (29 cases); index 1% high and 3% (34 cases); dielectric constant κ 3% low and 37% (76 cases); Tauc gap 13% low and 23% (31 cases, and 1 with no value). Over amorphous materials of all sorts, they were 1% high and 2% for 50 bond lengths, and 1% high and 13% for 53 coordination numbers. No formation energy or thermal conductivity was compared.", "properties": {"density": {"bar": "met", "least_change_taken_as_resolved": "12%"}, "Young's modulus": {"bar": "missed, with an error in a change of 21% (23% among films), against a bar of 11% and 64% for predicting no change", "least_change_taken_as_resolved": "26%"}, "refractive index": {"bar": "missed, with an error in a change of 4.1% among films, against a bar of 3.5% and 19% for predicting no change", "least_change_taken_as_resolved": "7%"}, "dielectric constant κ": {"bar": "missed, with an error in a change of 37% (45% among films), against a bar of 15% and 90% for predicting no change", "least_change_taken_as_resolved": "57%"}, "Tauc gap": {"bar": "missed, with an error in a change of 23%, against a bar of 9% and 39% for predicting no change", "least_change_taken_as_resolved": "26%"}, "mean bond length": {"bar": "missed, with an error in a change of 2.7% among films, against a bar of 2% and 22% for predicting no change", "least_change_taken_as_resolved": "4%"}, "mean coordination number": {"bar": "missed, with an error in a change of 13% (15% among films), against a bar of 10% and 69% for predicting no change", "least_change_taken_as_resolved": "17%"}}}, "atoms_in_the_cell": {"Al": 4, "O": 66, "Si": 30}, "density_g_per_cm3": 2.22, "youngs_modulus_gpa": 67.118, "mean_coordination": 4.029, "mean_bond_length_angstrom": 1.637, "formation_energy_ev_per_atom": -2.984, "static_dielectric_constant": 3.955, "refractive_index": 1.464, "tauc_gap_ev": 7.553, "bulk_modulus_gpa": 40.394, "shear_modulus_gpa": 27.438, "electronic_dielectric_constant": 2.121, "hse06_gap_between_levels_at_gamma_ev": 6.38, "failures": [], "structure_from_the_learned_potential": {"cubic_cell_side_angstrom": 11.455, "positions_angstrom": {"Al": [[5.042, 8.661, 9.803], [4.173, 10.332, 0.289], [6.98, 10.676, 9.879], [4.89, 2.049, 0.003]], "O": [[0.002, 1.715, 2.107], [10.619, 8.111, 7.065], [3.211, 5.817, 0.832], [3.38, 9.628, 10.287], [2.704, 6.414, 6.859], [10.148, 3.972, 1.91], [4.886, 10.807, 5.553], [6.554, 1.368, 2.589], [10.884, 0.797, 10.517], [5.817, 5.554, 1.065], [6.163, 7.991, 1.989], [9.065, 1.786, 3.208], [3.322, 8.871, 6.352], [4.29, 2.308, 9.838], [4.664, 4.863, 10.241], [3.81, 9.298, 1.618], [0.591, 4.982, 6.417], [4.123, 0.971, 3.585], [0.346, 3.6, 8.687], [4.401, 7.768, 8.464], [8.62, 11.067, 10.915], [4.33, 4.028, 7.738], [10.859, 6.179, 2.954], [4.601, 8.548, 4.093], [5.704, 10.141, 10.907], [1.74, 6.064, 4.363], [11.451, 1.258, 5.156], [6.776, 0.564, 8.845], [2.956, 4.129, 5.555], [8.295, 10.867, 2.072], [1.548, 0.172, 0.667], [6.66, 9.145, 8.924], [10.723, 10.731, 1.335], [5.959, 8.493, 6.321], [8.134, 7.479, 7.472], [9.22, 1.881, 0.7], [7.853, 10.115, 6.951], [6.506, 3.342, 8.9], [0.531, 10.193, 5.889], [1.666, 7.713, 11.09], [1.714, 1.313, 9.721], [7.708, 11.428, 4.549], [9.295, 8.772, 0.52], [9.274, 0.691, 6.465], [1.859, 8.305, 8.517], [10.196, 3.186, 6.653], [0.092, 8.072, 4.524], [9.708, 6.17, 0.505], [2.454, 0.345, 5.444], [0.87, 10.13, 10.101], [2.312, 2.411, 7.433], [10.043, 5.599, 7.922], [5.728, 10.462, 2.755], [9.647, 7.556, 9.623], [4.986, 7.574, 11.112], [1.004, 11.081, 3.342], [6.594, 1.823, 11.105], [8.726, 2.03, 9.574], [4.359, 3.376, 0.971], [7.482, 7.169, 11.188], [0.028, 1.189, 7.763], [4.442, 1.96, 6.008], [4.473, 0.558, 0.985], [1.539, 7.468, 2.226], [9.606, 9.732, 5.148], [0.689, 5.465, 0.773]], "Si": [[0.921, 0.21, 10.595], [9.367, 1.17, 10.743], [10.711, 5.432, 1.525], [0.986, 11.436, 4.947], [2.014, 5.419, 5.805], [7.915, 0.634, 3.092], [7.129, 8.747, 7.387], [4.696, 9.189, 5.575], [5.193, 0.499, 2.499], [9.643, 7.177, 8.018], [3.538, 3.126, 6.677], [4.003, 0.652, 5.174], [7.065, 1.985, 9.559], [8.608, 10.864, 5.759], [9.233, 10.305, 0.913], [3.094, 7.805, 7.566], [9.992, 2.392, 2.019], [1.838, 6.632, 0.845], [5.043, 8.99, 2.604], [10.935, 8.972, 5.703], [10.576, 1.615, 6.488], [1.124, 2.161, 8.46], [10.998, 4.365, 7.46], [1.922, 8.891, 10.016], [0.704, 6.969, 3.529], [9.061, 7.387, 11.144], [4.911, 3.655, 9.193], [4.477, 4.877, 0.423], [6.127, 7.077, 0.632], [0.487, 0.183, 1.924]]}}, "structure_relaxed_by_dft": {"cubic_cell_side_angstrom": 11.45, "positions_angstrom": {"Al": [[5.037, 8.669, 9.796], [4.162, 10.336, 0.284], [6.979, 10.67, 9.875], [4.891, 2.051, 0.005]], "O": [[0.013, 1.704, 2.095], [10.605, 8.115, 7.068], [3.213, 5.829, 0.846], [3.372, 9.629, 10.28], [2.71, 6.401, 6.852], [10.155, 3.963, 1.902], [4.883, 10.797, 5.551], [6.554, 1.374, 2.581], [10.882, 0.786, 10.513], [5.816, 5.552, 1.058], [6.161, 7.995, 1.974], [9.075, 1.775, 3.211], [3.313, 8.861, 6.34], [4.295, 2.307, 9.83], [4.648, 4.862, 10.241], [3.801, 9.301, 1.612], [0.595, 4.98, 6.421], [4.126, 0.975, 3.585], [0.347, 3.598, 8.696], [4.391, 7.779, 8.461], [8.611, 11.059, 10.909], [4.33, 4.031, 7.734], [10.85, 6.181, 2.951], [4.599, 8.544, 4.082], [5.693, 10.144, 10.896], [1.735, 6.061, 4.356], [11.439, 1.249, 5.154], [6.78, 0.564, 8.841], [2.952, 4.116, 5.544], [8.288, 10.862, 2.076], [1.554, 0.144, 0.666], [6.652, 9.14, 8.921], [10.719, 10.714, 1.344], [5.952, 8.483, 6.316], [8.124, 7.465, 7.477], [9.22, 1.868, 0.7], [7.846, 10.101, 6.949], [6.509, 3.355, 8.905], [0.539, 10.188, 5.903], [1.659, 7.711, 11.08], [1.72, 1.313, 9.727], [7.691, 11.427, 4.555], [9.278, 8.765, 0.524], [9.266, 0.69, 6.475], [1.85, 8.29, 8.506], [10.197, 3.185, 6.654], [0.089, 8.071, 4.531], [9.702, 6.167, 0.504], [2.456, 0.358, 5.444], [0.858, 10.119, 10.081], [2.317, 2.413, 7.435], [10.043, 5.599, 7.927], [5.723, 10.462, 2.746], [9.646, 7.562, 9.619], [4.977, 7.576, 11.101], [1.012, 11.06, 3.348], [6.593, 1.827, 11.098], [8.73, 2.036, 9.568], [4.354, 3.373, 0.971], [7.476, 7.158, 11.167], [0.037, 1.184, 7.763], [4.453, 1.956, 6.015], [4.472, 0.563, 0.981], [1.528, 7.481, 2.225], [9.607, 9.745, 5.142], [0.693, 5.467, 0.774]], "Si": [[0.923, 0.202, 10.587], [9.367, 1.166, 10.734], [10.706, 5.428, 1.523], [0.989, 11.427, 4.952], [2.013, 5.411, 5.796], [7.911, 0.637, 3.097], [7.121, 8.735, 7.385], [4.69, 9.179, 5.566], [5.192, 0.507, 2.493], [9.639, 7.175, 8.018], [3.542, 3.124, 6.673], [4.005, 0.654, 5.175], [7.071, 1.989, 9.551], [8.599, 10.864, 5.761], [9.225, 10.298, 0.916], [3.088, 7.797, 7.556], [9.996, 2.384, 2.018], [1.836, 6.641, 0.848], [5.038, 8.989, 2.595], [10.929, 8.975, 5.707], [10.57, 1.611, 6.492], [1.131, 2.159, 8.464], [10.996, 4.363, 7.465], [1.915, 8.885, 10.003], [0.698, 6.973, 3.53], [9.055, 7.383, 11.135], [4.912, 3.661, 9.187], [4.467, 4.88, 0.43], [6.124, 7.076, 0.62], [0.495, 0.169, 1.927]]}}, "run_times": ["melt and quench on the learned potential PET-MAD-S 1.6 (with VASP's single points, to correct its pressure), 6 runs (100 atoms): 4,462 to 6,325 s each on 4 vCPUs (AMD EPYC).", "r²SCAN+rVV10 relaxation in VASP, 6 runs (100 atoms): 237 to 662 s each on 16 vCPUs (AMD EPYC, Intel Xeon).", "r²SCAN response to a field in VASP, 4 runs (100 atoms): 795 to 1,413 s each on 16 vCPUs (AMD EPYC).", "r²SCAN+rVV10 force constants in VASP, 4 runs (100 atoms): 339 to 632 s each on 16 vCPUs (AMD EPYC, Intel Xeon).", "r²SCAN+rVV10 elastic constants in VASP, 6 runs (100 atoms): 612 to 1,342 s each on 16 vCPUs (AMD EPYC, Intel Xeon).", "HSE06 levels in VASP, 4 runs (100 atoms): 115 to 223 s each on 16 vCPUs (AMD EPYC).", "r²SCAN optical spectrum in VASP, 4 runs (100 atoms): 411 to 675 s each on 16 vCPUs (AMD EPYC).", "r²SCAN response to a field in VASP (again, by damped steps, as the Born charges had missed their sum rule), 3 runs (100 atoms): 1,485 to 2,352 s each on 16 vCPUs (AMD EPYC)."]}